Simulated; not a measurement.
{"formula": "La2MgS3", "space_group": "P-3m1", "property": "orbital make-up of the electronic states", "method": {"name": "r²SCAN, with Löwdin's projections of the states", "program": "our DFT code", "known_error": "In our tests on 61 crystals, our DFT code and VASP agreed within 0.05 eV on a centre and 1 point on a share nine times in ten, but another choice of orbitals often changes a share by 10 to 60% of itself, and typically moves a centre by 0.1 eV, or by 0.3 for an early metal's d and 0.7 for a metal's p."}, "notes": ["Our DFT code projects the states on free atoms' orbitals, made orthogonal by Löwdin's method, and our own script averages over energy, so counts and shares are approximate.", "A shell's centre is the mean energy of the middle 80% of its filled states, over all its element's atoms, and its marks are the means around their 10% and 90% points. Its count includes its share of the bonds, so a formally empty shell has one too.", "Energies are from the Fermi level, and states are counted down to −12 eV, or −17 for La 5d and S 3p. A shell may have gaps between its marks, so its centre is a mean and needn't be a level. Weight in a distant band can pull a mark far out, and the centre too.", "Densities of states are of both spins, and are converged to about 5%, except beside narrow peaks and in dips. Those at the Fermi level are averaged over about 0.1 eV, so beside a steep edge they take in its tail.", "The rest of the states lies in shells that aren't named, such as most elements' outer s, or in no orbital, as between the atoms. Most metals' empty p shells aren't projected on, so their neighbours' counts and shares take in part of that weight.", "The d shell of La is wide enough to take in part of the neighbours' states, so its weight in the filled states and at the Fermi level can be too high.", "The f shell of La is empty in the free atom, so its count is mixed in from other states, and its weight in the filled states and at the Fermi level depends much on the projection."], "values": {"filled_shells": {"La 5d": {"electrons_per_atom": 2.1, "centre_eV": null, "lower_mark_eV": null, "upper_mark_eV": -0.4}, "La 4f": {"electrons_per_atom": 0.2, "centre_eV": -2.76, "lower_mark_eV": -5.2, "upper_mark_eV": -0.2}, "S 3p": {"electrons_per_atom": 4.8, "centre_eV": -4.61, "lower_mark_eV": -5.9, "upper_mark_eV": -3.6}}, "states_at_the_fermi_level_per_eV_per_atom": 0.27, "mean_states_per_eV_per_atom_in_ranges_from_the_fermi_level": {"−1.5 to 0 eV": 0.22, "−0.3 to 0 eV": 0.25, "0 to 0.3 eV": 0.35, "0 to 1.5 eV": 0.67}, "shares_at_the_fermi_level_percent": {"La 5d": 71, "La 4f": 16, "S 3p": 6, "the rest": 7}, "states_at_the_fermi_level_per_eV_per_atom_of_its_element": {"La 5d": 0.58, "La 4f": 0.13, "S 3p": 0.031}}, "structure": {"cell": {"a": 3.981, "c": 10.077}, "sites": [["La", "2d", "1/3", "2/3", 0.3311], ["Mg", "1a", 0, 0, 0], ["S", "1b", 0, 0, 0.5], ["S", "2d", "1/3", "2/3", 0.861]], "relaxed_in": "r²SCAN", "starting_structure": "a calculated one from the Open Quantum Materials Database"}, "ground_state": {"method": "r²SCAN", "program": "our DFT code", "energy_above_hull_meV_per_atom": 86, "magnetic_order": "none"}, "notes_on_the_results": {"notes": ["Part of La 5d lies far down, among the s bands, which pull its lower mark down to −10.3 eV, and can pull its centre too, which comes out at −3.55 eV, so neither is given as a value.", "Within 1.5 eV of the Fermi level the density of states, per eV and atom and averaged over about 0.1 eV, is highest (1.68) at the upper end of that range. Within 1.5 eV of the Fermi level it is lowest (0.082) at the lower end of that range."]}, "run_times": {"this_property": ["Our DFT code, r²SCAN single point with density of states (6 atoms, 400 k-points, 2,527-point k-mesh for the density of states): 9 s on 16 vCPUs (AMD EPYC)."]}}